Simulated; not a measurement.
{"formula": "TlAg2CoF8", "space_group": "P2/m", "property": "band gap", "method": {"name": "HSE06, without phonons or spin–orbit coupling, but for the values that name the coupling", "program": "dft", "known_error": "In our tests on 44 magnetic insulators of 3d metals, HSE06 missed the measured gap, mostly an edge of absorption, by 0.7 eV on average, and was usually too wide."}, "notes": ["Whether the gap is direct is judged in the zone of the magnetic cell, which is twice as large as the crystal's primitive cell and folds its bands.", "That is with the moments along c, and is only an estimate, since a magnet's band edges may be other states in the two methods.", "The remaining notes are on the crystal's structure and ground state.", "r²SCAN+U can choose the wrong magnetic order, or give one to a crystal that really has none."], "values": {"band_gap_eV": 2.27, "gap_type": "indirect, but nearly direct", "least_direct_gap_eV": 2.28, "band_gap_with_spin_orbit_eV": 2.22, "sizes_of_the_largest_moments_within_atomic_spheres_μB": {"Co": 3.12, "F": 0.16}}, "structure": {"cell": {"a": 5.081, "b": 6.66, "c": 5.326, "beta": 91.05}, "sites": [["Tl", "1a", 0, 0, 0], ["Ag", "2l", 0.5, 0.2729, 0.5], ["Co", "1b", 0, 0.5, 0], ["F", "2m", 0.3193, 0, 0.2567], ["F", "2n", 0.2871, 0.5, 0.2118], ["F", "4o", 0.1532, 0.2742, 0.8027]], "relaxed_in": "r²SCAN+U (U = 2.3 eV on Co)", "starting_structure": "a calculated one from the Alexandria database"}, "ground_state": {"method": "r²SCAN+U", "program": "dft", "energy_above_hull_meV_per_atom": 34, "band_gap_eV": 0.89, "band_gap_with_spin_orbit_eV": 0.84, "magnetic_order": "antiferromagnetic"}, "notes_on_the_results": {"notes": ["The gap with spin–orbit coupling is HSE06's, less the 0.05 eV that the coupling takes from the gap in r²SCAN+U on this structure."]}, "run_times": {"this_property": ["HSE06 single point with band energies (24 atoms, 24 k-points, bands at 8 k-points, spin-polarised): 92 s on 16 vCPUs (AMD EPYC)."]}}